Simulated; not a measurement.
{"formula": "MnPd", "space_group": "P4/mmm", "property": "orbital make-up of the electronic states", "method": {"name": "r²SCAN, with Löwdin's projections of the states", "program": "our DFT code", "known_error": "In our tests on 61 crystals, our DFT code and VASP agreed within 0.05 eV on a centre and 1 point on a share nine times in ten, but another choice of orbitals often changes a share by 10 to 60% of itself, and typically moves a centre by 0.1 eV, or by 0.3 for an early metal's d and 0.7 for a metal's p."}, "notes": ["Our DFT code projects the states on free atoms' orbitals, made orthogonal by Löwdin's method, and our own script averages over energy, so counts and shares are approximate.", "A shell's centre is the mean energy of the middle 80% of its filled states, over all its element's atoms, and its marks are the means around their 10% and 90% points. Its count includes its share of the bonds, so a formally empty shell has one too.", "Energies are from the Fermi level, and states are counted down to −12 eV. A shell may have gaps between its marks, so its centre is a mean and needn't be a level. Weight in a distant band can pull a mark far out, and the centre too.", "Densities of states are of both spins, and are converged to about 5%, except beside narrow peaks and in dips. Those at the Fermi level are averaged over about 0.1 eV, so beside a steep edge they take in its tail.", "The remaining notes are on the crystal's structure and ground state.", "r²SCAN can give a metal moments that are too large, or that the real one lacks, and can choose the wrong order.", "r²SCAN's large moments on Mn made several metals' volumes over 5% too large in our tests."], "caution": "Some of these results are doubtful; see the notes after them.", "structure": {"cell": {"a": 2.847, "c": 3.626}, "sites": [["Mn", "1a", 0, 0, 0], ["Pd", "1d", 0.5, 0.5, 0.5]], "relaxed_in": "r²SCAN", "starting_structure": "a calculated one from the Materials Project"}, "values": {"filled_shells": {"Mn 3d": {"electrons_per_atom": 5.4, "centre_eV": -3.96, "lower_mark_eV": -5.5, "upper_mark_eV": -2.1}, "Pd 4d": {"electrons_per_atom": 9.4, "centre_eV": -3.86, "lower_mark_eV": -5.6, "upper_mark_eV": -2.1}}, "states_at_the_fermi_level_per_eV_per_atom": 0.11, "mean_states_per_eV_per_atom_in_ranges_from_the_fermi_level": {"−1.5 to 0 eV": 0.21, "−0.3 to 0 eV": 0.095, "0 to 0.3 eV": 0.16, "0 to 1.5 eV": 1.21}, "shares_at_the_fermi_level_percent": {"Mn 3d": 22, "Pd 4d": 12, "the rest": 65}, "states_at_the_fermi_level_per_eV_per_atom_of_its_element": {"Mn 3d": 0.051, "Pd 4d": 0.028}}, "ground_state": {"method": "r²SCAN", "program": "our DFT code", "energy_above_hull_meV_per_atom": 0, "magnetic_order": "antiferromagnetic"}, "notes_on_the_results": {"notes": ["Within 1.5 eV of the Fermi level the density of states, per eV and atom and averaged over about 0.1 eV, is highest (2.33) at +1.05 eV. Within 1.5 eV of the Fermi level it is lowest (0.085) at −0.35 eV.", "The rest of the states lies in shells that aren't named, such as most elements' outer s, or in no orbital, as between the atoms. At the Fermi level it is so large that the named shells are a poor description. Most metals' empty p shells aren't projected on, so their neighbours' counts and shares take in part of that weight.", "The remaining notes are on the crystal's structure and ground state.", "The crystal's relaxation began in space group Pm-3m with 2 atoms in the primitive cell, and didn't keep that symmetry.", "Against the structure on which the magnetic orders were first compared, the lowest one's relaxation strains the crystal by up to 15.3%."]}, "run_times": {"this_property": ["Our DFT code, r²SCAN single point with density of states (4 atoms, 810 k-points, 4,608-point k-mesh for the density of states, spin-polarised): 13 s on 4 vCPUs (AMD EPYC)."]}}